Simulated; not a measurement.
{"formula": "VWCo6", "space_group": "P-6m2", "property": "electric field gradients and quadrupole couplings", "method": {"name": "r²SCAN", "program": "dft", "known_error": "In our tests on 74 crystals, none a known magnet or with a U, 83 quadrupole couplings lay typically 10% from the measured ones, but small ones can be far off, and in four salts with nearly degenerate d orbitals Fe's Mössbauer splittings were mostly 1.6 to 3 times too large."}, "notes": ["The gradients are for atoms at rest. Vzz is the tensor's principal value of largest size. A coupling is the size of eQVzz/h, for the isotope's tabulated quadrupole moment Q (Stone, IAEA, INDC(NDS)-0833, 2021). A site's number counts its element's sites in the structure's order.", "Spin–orbit coupling is left out, which can move the gradients at and beside W. In our tests it moved some heavy elements' by next to nothing, and Bi's in Bi₂Se₃ by over half.", "We haven't compared a gradient at W with measurement, so the known error doesn't cover it.", "The gradients are those of the magnetic state, whose order, uneven filling of the orbitals or slight distortion can give a site a gradient or an asymmetry that the structure's symmetry forbids. Where it makes a site's atoms differ, the largest is given. An NQR line leaves out the hyperfine field of that order, which would split it.", "The remaining notes are on the crystal's structure and ground state.", "r²SCAN puts the magnetic metals Cr, Fe and Co too low in energy beside many of their compounds, so one that has been made can seem unstable, most of all where that element is among its competing phases.", "r²SCAN can give a metal moments that are too large, or that the real one lacks, and can choose the wrong order."], "caution": "Some of these results are doubtful; see the notes after them.", "structure": {"cell": {"a": 5.027, "c": 4.042}, "sites": [["V", "1a", 0, 0, 0], ["W", "1d", "1/3", "2/3", 0.5], ["Co", "3j", 0.505, 0.495, 0], ["Co", "3k", 0.8308, 0.1692, 0.5]], "relaxed_in": "r²SCAN", "starting_structure": "a calculated one, made by putting other elements into a structure from the Materials Project or the Crystallography Open Database and relaxing it with the learned potential PET-OMat"}, "values": {"sites": {"V": {"Vzz_1e21_V_per_m2": -0.98, "asymmetry": 0.0, "Vzz_axis": "along c", "isotope": "51V", "quadrupole_coupling_size_MHz": 1.23, "highest_NQR_line_MHz": 0.263}, "W": {"Vzz_1e21_V_per_m2": -4.69, "asymmetry": 0.0}, "Co1": {"Vzz_1e21_V_per_m2": -2.3, "asymmetry": 0.62, "isotope": "59Co", "quadrupole_coupling_size_MHz": 23.4, "highest_NQR_line_MHz": 4.8}, "Co2": {"Vzz_1e21_V_per_m2": 1.76, "asymmetry": 0.67, "isotope": "59Co", "quadrupole_coupling_size_MHz": 17.9, "highest_NQR_line_MHz": 3.64}}}, "ground_state": {"method": "r²SCAN", "program": "dft", "energy_above_hull_meV_per_atom": 74, "magnetic_order": "ferrimagnetic"}, "notes_on_the_results": {"notes": ["By Löwdin's projections, V's d orbitals hold 3.94 electrons, and dxy + dx²−y² − (dxz + dyz)/2 − dz² is −0.04, with z along the axis of Vzz. These counts move charge from anions to cations, so they compare only between sites with like neighbours, and to about 0.03 electron. A positive imbalance makes Vzz more positive, but uneven p orbitals, which aren't counted, often outweigh it.", "At W, Co1 and Co2, a coarser mesh of k-points may change the gradient by up to a quarter, or by 0.04 × 10²¹ V/m² where it is small."]}, "run_times": {"this_property": ["r²SCAN single point with electric field gradients, 2 runs (8 atoms, spin-polarised): 55 s (2,704 k-points) and 95 s (5,120 k-points) on 16 vCPUs (AMD EPYC).", "r²SCAN single point (8 atoms, 1,200 k-points, spin-polarised): 2.0 min on 4 vCPUs (AMD EPYC).", "Together these used 48 vCPU-minutes."]}}